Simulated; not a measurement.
{"formula": "SrNi3Ge2", "space_group": "P6_3/mmc", "property": "surface energy and work function", "of": {"face": "(0 0 0 1)", "terminations": ["Sr, with Ge at 2.21 Å beneath it as cut", "Ge, with Ni at 0.33 Å beneath it as cut"]}, "method": {"name": "r²SCAN on a slab", "program": "dft", "known_error": "In our r²SCAN tests, work functions were 0.2 eV too low on average and up to 0.7 (37 faces of 16 crystals), and five elements' mean surface energies within 21% of measurement; compounds' are untested."}, "notes": ["Those differ slightly, which adds to the error of any difference between the runs, and can by itself fail a check.", "The slab has no spin, so any moment that Ni would take up at the face is left out.", "The surface stress is rough: in our test on one face of a metal, it went from 0.8 to 1.9 N/m with the mesh and the thickness.", "The cut breaks 21.4 Sr–Ge (3.20 Å) and 21.4 Sr–Ni (3.44 Å) bonds per nm², for the two new faces together.", "The slab's two sides differ, so its energy and stress are their means, and any pair of numbers is in the order of the terminations.", "The slab is bare and stoichiometric. A learned potential (PET-OMat) chose its cut and starting positions, from which r²SCAN relaxed it, with its middle held. A reconstruction may have been missed, and no other thickness was tried."], "structure": {"cell": {"a": 4.019, "c": 14.213}, "sites": [["Sr", "2b", 0, 0, 0.25], ["Ni", "2a", 0, 0, 0], ["Ni", "4f", "1/3", "2/3", 0.0716], ["Ge", "4f", "1/3", "2/3", 0.5945]], "relaxed_in": "r²SCAN", "starting_structure": "a calculated one from the Materials Project", "slab": {"atoms": 12, "thickness_A": 14.2, "surface_cell": {"a": 4.02, "b": 4.02, "gamma": 120.0}}}, "values": {"mean_surface_energy_J_per_m2": 1.25, "work_function_eV": [3.42, 4.94], "mean_tensile_surface_stress_averaged_over_directions_N_per_m": 0.7, "outer_atoms_move_out_from_slab_middle_A": [{"Sr": -0.12}, {"Ge": 0.03}]}, "ground_state": {"method": "r²SCAN", "program": "dft", "energy_above_hull_meV_per_atom": 4, "magnetic_order": "none"}, "notes_on_the_results": {"notes": ["Another cut of this face gives 1.19 J/m²."]}, "run_times": {"this_property": ["The learned potential PET-OMat, first guess at the structure, which DFT may not use (12 atoms): 8 s on 4 vCPUs (Intel Xeon).", "The learned potential PET-OMat, screening and relaxations of candidate slabs, 4 runs: from 17 s (at most 130 atoms) to 3.7 min (at most 112 atoms, 13 faces) on 16 vCPUs, summing to 6.4 min.", "r²SCAN relaxation in a fixed cell, 2 runs (cell with vacuum, 5 steps): 21 s (12 atoms, 81 k-points) and 10 min (24 atoms, 54 k-points) on 4 vCPUs (AMD EPYC).", "r²SCAN single point, 3 runs: from 33 s (12 atoms, 980 k-points) to 2.8 min (24 atoms, 560 k-points) on 4 vCPUs (Intel Xeon), summing to 4.0 min.", "r²SCAN single point (24 atoms, 112 k-points, cell with vacuum): 14 min on 4 vCPUs (Intel Xeon 6975P-C).", "r²SCAN relaxation in a fixed cell, 4 runs (cell with vacuum, 5 steps): from 55 s (36 atoms, 27 k-points) to 5.0 min (96 atoms, 15 k-points) on 16 vCPUs, summing to 8.9 min.", "r²SCAN single point, 7 runs: from 21 s (12 atoms, 1,064 k-points) to 6.1 min (96 atoms, 28 k-points, cell with vacuum) on 16 vCPUs, summing to 14 min.", "Together these used 9.8 vCPU-hours.", "These runs were for 6 cuts of its faces together."]}}